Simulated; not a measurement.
{"formula": "Ca3Al3NbSi2O14", "space_group": "P321", "property": "surface energy and band edges", "of": {"face": "(0 0 0 1)", "terminations": ["O, with 3 O at 0.50 Å beneath it as cut", "3 O, with Ca3Nb at 1.19 Å beneath it as cut"]}, "method": {"name": "r²SCAN on a slab", "program": "dft"}, "notes": ["The cut isn't flat, but goes round some atoms.", "The cut breaks 16.2 Ca–O (2.40 to 2.84 Å) and 5.4 Al–O (1.76 Å) bonds per nm², for the two new faces together.", "The slab's two sides differ, so its energy and stress are their means, and any pair of numbers is in the order of the terminations.", "The slab is bare and stoichiometric. A learned potential (PET-OMat) chose its cut.", "The remaining notes are on the crystal's structure and ground state.", "In a wide-gap oxide of Ti, V, Nb, Ta, Mo or W, the gap in r²SCAN is typically 0 to 15% below the measured edge of absorption, by our tests."], "caution": "Some of these results are doubtful; see the notes after them.", "structure": {"cell": {"a": 8.011, "c": 4.911}, "sites": [["Ca", "3e", 0.4232, 0, 0], ["Al", "3f", 0.7435, 0, 0.5], ["Nb", "1a", 0, 0, 0], ["Si", "2d", "1/3", "2/3", 0.4558], ["O", "2d", "1/3", "2/3", 0.7812], ["O", "6g", 0.0905, 0.2269, 0.7579], ["O", "6g", 0.155, 0.6835, 0.3197]], "relaxed_in": "r²SCAN", "starting_structure": "a calculated one from the Materials Cloud three-dimensional crystals database, as copied in the data set Massive Atomic Diversity", "slab": {"atoms": 115, "thickness_A": 24.6, "surface_cell": {"a": 8.01, "b": 8.01, "gamma": 120.0}}}, "values": {"mean_surface_energy_J_per_m2": null, "ionisation_energy_eV": null, "electron_affinity_eV": null}, "ground_state": {"method": "r²SCAN", "program": "dft", "energy_above_hull_meV_per_atom": 17, "magnetic_order": "none"}, "notes_on_the_results": {"notes": ["As cut, the slab has an electric field inside, from a polar cut or from charge that passes between its sides, and it wasn't relaxed. Another termination of this face needn't have one. Such a field tilts a slab's levels, and makes its energy depend on its thickness. So its figures are unreliable, and none is given as a value."], "on_the_method": {"known_error": "None applies, since it gives no value."}}, "run_times": {"this_property": ["The learned potential PET-OMat, first guess at the structure, which DFT may not use (23 atoms): 12 s on 4 vCPUs (Intel Xeon).", "The learned potential PET-OMat, screening and relaxations of candidate slabs, 5 runs (at most 128 atoms): from 2.2 min (1 face) to 14 min (13 faces) on 16 vCPUs, summing to 24 min.", "r²SCAN relaxation in a fixed cell, 6 runs (cell with vacuum): from 31 s (46 atoms, 8 k-points, 6 steps) to 2.3 min (138 atoms, 4 k-points, 9 steps) on 16 vCPUs (AMD EPYC), summing to 7.3 min.", "r²SCAN single point, 22 runs: from 22 s (23 atoms, 686 k-points) to 9.2 min (138 atoms, 36 k-points, cell with vacuum) on 16 vCPUs (AMD EPYC), summing to 60 min.", "r²SCAN single point, 7 runs: from 12 s (23 atoms, 45 k-points) to 52 s (23 atoms, 108 k-points) on 4 vCPUs (AMD EPYC), summing to 3.5 min.", "r²SCAN single point with band energies, 3 runs (cell with vacuum): from 73 s (69 atoms, 15 k-points, bands at 22 k-points) to 3.3 min (138 atoms, 9 k-points, bands at 14 k-points) on 16 vCPUs (AMD EPYC), summing to 7.4 min.", "r²SCAN single point with band energies, 2 runs (23 atoms, 36 k-points, bands at 1 k-point): 12 to 18 s each on 4 vCPUs (AMD EPYC).", "HSE06 single point with band energies (23 atoms, 36 k-points, bands at 5 k-points): 55 s on 16 vCPUs (Intel Xeon).", "HSE06 single point (46 atoms, 6 k-points, cell with vacuum): 5.7 min on 16 vCPUs (AMD EPYC).", "Together these used 28 vCPU-hours.", "These runs were for 7 cuts of its faces together."]}}